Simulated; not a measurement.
{"title": "HF breaking the Si–C back bond of (*CH₂)(*O)₂SiF, on α-cristobalite SiO₂(101) with 4.9 single silanols per nm²", "sort": "cleavage of a back bond", "process": "chemical etching, by neutral molecules or atoms in a vacuum, with no ions, light or solvent", "equation": "(*CH₂)(*O)₂SiF + HF(g) → (*O)₂SiF₂ + *CH₃", "notation": "A star marks an atom that is bound to the rest of the solid, a dot a dangling bond, and (g) one molecule or atom in the gas.", "surface": "α-cristobalite SiO₂(101) with 4.9 single silanols per nm². CH₂ took the place of one of the O atoms that bind the reacting atom to the solid. On the reacting Si atom, F took the place of OH.", "molecules": ["HF, hydrogen fluoride"], "series": [{"series": "A molecule breaks one of a surface atom's bonds (the proton's relay: none; the surface: α-cristobalite SiO₂(101) with 4.9 single silanols per nm²; the site: 1; the bond: to *CH₂ (a back bond); the atom's end groups: F; the atom's bonds to the solid: 3; the atom's replaced neighbours: 1 CH₂)", "what_changes": "the etchant", "here": "HF"}, {"series": "A molecule breaks one of a surface atom's bonds (the etchant: HF; the surface: α-cristobalite SiO₂(101) with 4.9 single silanols per nm²; the site: 1; the bond: to *CH₂ (a back bond); the atom's end groups: F; the atom's bonds to the solid: 3; the atom's replaced neighbours: 1 CH₂)", "what_changes": "the proton's relay", "here": "none"}, {"series": "A molecule breaks one of a surface atom's bonds (the etchant: HF; the proton's relay: none; the surface: α-cristobalite SiO₂(101) with 4.9 single silanols per nm²; the site: 1; the atom's end groups: F; the atom's bonds to the solid: 3; the atom's replaced neighbours: 1 CH₂; the kind of bond: one to the solid)", "what_changes": "the bond", "here": "to *CH₂ (a back bond)"}, {"series": "A molecule breaks one of a surface atom's bonds (the etchant: HF; the proton's relay: none; the surface: α-cristobalite SiO₂(101) with 4.9 single silanols per nm²; the site: 1; the atom's end groups: F; the atom's bonds to the solid: 3; the kind of bond: one to the solid)", "what_changes": "the atom's replaced neighbours, and where an atom has unlike bonds the one that breaks", "here": "1 CH₂, bond to *CH₂ (a back bond)"}], "method": {"slab": "The slab was cut from the bulk crystal, with two sheets of tetrahedra. Its lowest layers are held at the bulk's places, and their cut bonds are capped with H. Its top was annealed with the learned potential PET-MAD-S 1.6, and r²SCAN+rVV10 then chose among several forms. For this record DFT relaxed all but the 40 held atoms of the slab's 113 (Si₃₂CH₁₇O₆₂F), in a periodic cell of 12.86 by 12.86 Å at 99° (1.63 nm²) that is 22.5 Å high.", "dft": "Plane-wave PAW DFT, with a cutoff of 570 eV (around which the plane waves fade out), the Γ point alone, Gaussian smearing of 0.01 eV and a dipole correction. Each gas is one molecule in a box, at the same cutoff. Structures were converged on r²SCAN+rVV10's own forces, to 0.03 eV/Å unless a doubt says otherwise, by our optimiser, in which a learned potential only chooses the next point. Each energy is then a single point with a search for lower electronic states, magnetic ones included. The values in HSE06-D3(BJ), rev-vdW-DF2, RPBE and ωB97M-V are such single points on r²SCAN+rVV10's structures, and not those methods' own minima or saddles. RPBE has no dispersion term, so can put a state that dispersion binds, as it does a large adsorbed molecule, far too high.", "search": "Paths were searched with the potential PET-MAD (PET-MAD-S 1.6, learned from r²SCAN without spin), with D3(BJ) added. From 1 choice of reacting atoms it relaxed 167 poses with the bonds half made, tried to climb from 17 of them to saddles, and drove the bonds from 16 other starts, and found 33 paths, repeats included. 5 of the lowest paths were then tried in DFT. The record gives one that runs downhill from the gas if there is one, and otherwise the lowest, preferring those without side reactions. Each saddle has a negative curvature in DFT, and was followed down on both sides. A lower path, or another reaction altogether, may exist. Any barrier between the gas and the path's start wasn't searched for in DFT. Beside those counts, a second search from 29 new starts, with another learned potential, offered DFT two further paths. The path that is given came from it. The lowest product was also sought by a second search, from new starts.", "clusters": "A value “on a cluster” is the slab's in ωB97M-V, plus the named method's less ωB97M-V's on CH8F2O2Si2, which is cut from each structure around the reacting atoms, with H on its 5 cut bonds. A gas is its own cluster. Those runs are the DFT code's, all-electron and scalar-relativistic, with the functionals in x2c-TZVPPall with added diffuse functions, and with no counterpoise correction. CCSD(T) is on restricted Hartree–Fock orbitals, with a frozen core and frozen natural orbitals, in x2c-TZVPPall, and MP2 adds the step to x2c-QZVPPall with diffuse functions, without extrapolating. Whatever the cluster leaves out, such as most of a molecule's binding by dispersion, stays the hybrid's. As a test of the cut, the change from r²SCAN+rVV10 to ωB97M-V in the barrier differs by 0.09 eV between cluster and slab, or 4% of that value.", "zero_point_terms": "They are harmonic, from the vibrations of 10 atoms at and around the reacting bonds, with all the others held.", "warnings": "The optimiser's points go through the program's interface for dynamics, which can warn of a trajectory's energy whenever the search jumps to an unrelated structure. A real change of electronic state at a given structure shows against its single point, and is then listed as a doubt."}, "known_errors": ["Where 17 saddles from the same search were set against experiments, mostly for small molecules on silicon and metals, r²SCAN+rVV10's energy from the gas was off by 0.38 eV on average (70% of their mean size), and too low in 16. Against seven measured activation energies of eliminations from silanes, halodisilanes and germanes in the gas, r²SCAN+rVV10 with zero-point terms was off by 0.18 eV on average (8%), and missed our mark on the changes between like reactions (0.28 eV off, or about 100% of their mean size). On those molecules ωB97M-V (7%) and CCSD(T) (5%) met our marks. The highest step of one atom's removal didn't predict the measured activation energies of eight whole etches of Si and SiO₂, and missed our mark. Three of those, all by halogens or their atoms, had a stage for which no path to a stable product was found, and the other five were off by 0.8 eV on average (about 80%).", "In a random 44 steps with a whole barrier, a harder search from another seed moved that by a mean 0.04 eV (3%), and lowered no highest saddle by over 0.05 eV, but in two it found only a barrier 0.3 or 0.5 eV (5 or 48%) higher. Of eight with a partial or stray path, it lowered one by 1.05 eV (75% of those barriers' mean). Of 11 with no barrier, it gave a saddle in one. ", "Energies are electronic ones, extrapolated to no smearing, with no zero-point, thermal or entropy terms and no spin–orbit coupling. They hold for this slab and coverage, and the slab's size wasn't varied for this case."], "reacting_bonds": {"mechanism_searched": "The reacting Si atom gains F, and the C atom from which it parts gains H.", "site_and_mechanism": "directly", "bonds_to_form": ["Si81–F114", "C85–H115"], "bonds_to_break": ["F114–H115", "Si81–C85"]}, "outcome": "One saddle was found on the path.", "values": [{"quantity": "barrier", "definition": "The energy of the saddle less that of the adsorbed complex. The path itself starts 0.31 eV above the latter, and no barrier between those two was calculated.", "eV": {"r²SCAN+rVV10": 2.33, "CCSD(T) on a cluster": 2.57, "HSE06-D3(BJ)": 2.46, "rev-vdW-DF2": 2.32, "RPBE": 2.38, "ωB97M-V": 2.46}, "agreement": "The slab's 4 methods with dispersion span 0.14 eV, or 6% of r²SCAN+rVV10's value.", "zero_point_term_to_add_eV": {"r²SCAN+rVV10": -0.11}}, {"quantity": "saddle's energy from the gas", "definition": "The energy of the saddle less that of the reactants apart. It's negative where the saddle lies below the gas's level.", "eV": {"r²SCAN+rVV10": 1.61, "CCSD(T) on a cluster": 1.95, "HSE06-D3(BJ)": 1.78, "rev-vdW-DF2": 1.67, "RPBE": 1.97, "ωB97M-V": 1.82}, "agreement": "The slab's 4 methods with dispersion agree on the sign, and span 0.21 eV, or 13% of r²SCAN+rVV10's value. RPBE, without dispersion, has the same sign as r²SCAN+rVV10.", "zero_point_term_to_add_eV": {"r²SCAN+rVV10": -0.02}}, {"quantity": "reverse barrier", "definition": "The energy of the saddle less that of the path's end.", "eV": {"r²SCAN+rVV10": 2.24, "CCSD(T) on a cluster": 2.53, "HSE06-D3(BJ)": 2.18, "rev-vdW-DF2": 2.02, "RPBE": 1.75, "ωB97M-V": 2.36}, "agreement": "The slab's 4 methods with dispersion span 0.34 eV, or 15% of r²SCAN+rVV10's value.", "zero_point_term_to_add_eV": {"r²SCAN+rVV10": -0.16}}, {"quantity": "adsorption energy", "definition": "The energy of the adsorbed complex less that of the reactants apart. It's negative where the gas binds, before it reacts. Only places near the reacting sites were searched.", "eV": {"r²SCAN+rVV10": -0.72, "CCSD(T) on a cluster": -0.62, "HSE06-D3(BJ)": -0.68, "rev-vdW-DF2": -0.66, "RPBE": -0.41, "ωB97M-V": -0.63}, "agreement": "The slab's 4 methods with dispersion agree on the sign, and span 0.09 eV, or 12% of r²SCAN+rVV10's value. RPBE, without dispersion, has the same sign as r²SCAN+rVV10.", "zero_point_term_to_add_eV": {"r²SCAN+rVV10": 0.08}}, {"quantity": "reaction energy", "definition": "The energy of the path's end less that of the reactants apart. It's negative where the step releases energy. The product is the minimum in which this path ends, and may not be the lowest.", "eV": {"r²SCAN+rVV10": -0.63, "CCSD(T) on a cluster": -0.58, "HSE06-D3(BJ)": -0.41, "rev-vdW-DF2": -0.35, "RPBE": 0.22, "ωB97M-V": -0.54}, "agreement": "The slab's 4 methods with dispersion agree on the sign, and span 0.28 eV, or 44% of r²SCAN+rVV10's value. RPBE, without dispersion, has the opposite sign to r²SCAN+rVV10.", "zero_point_term_to_add_eV": {"r²SCAN+rVV10": 0.13}}], "rate_constants": {"about": "log₁₀ of rates in s⁻¹ over one saddle at one site, by harmonic transition-state theory. Each takes its method's energies, and r²SCAN+rVV10's quantum vibrations of the atoms that the zero-point terms cover, with those under 50 cm⁻¹ raised to that. The spread is that of the methods with dispersion. It isn't the whole error, since tunnelling, other paths, anharmonic motion and the other atoms' entropy are left out. None is given where a barrier is too low for the theory, or from a molecule that the method binds by under 3kT. They haven't been checked against measurements, and aren't rates of growth or etching.", "tables": [{"of": "From the gas over the saddle. It's for a free site and an ideal gas at 1 Torr, and holds while adsorbed molecules mostly desorb again. None is given where they would mostly fill the site.", "rates": [{"celsius": 25, "log10_per_second": {"r²SCAN+rVV10": null, "CCSD(T) on a cluster": -29.7, "HSE06-D3(BJ)": null, "rev-vdW-DF2": null, "RPBE": -30.0, "ωB97M-V": -27.5}}, {"celsius": 250, "log10_per_second": {"r²SCAN+rVV10": -12.6, "CCSD(T) on a cluster": -15.9, "HSE06-D3(BJ)": -14.2, "rev-vdW-DF2": -13.2, "RPBE": -16.1, "ωB97M-V": -14.7}, "spread_in_decades": 3.3}, {"celsius": 600, "log10_per_second": {"r²SCAN+rVV10": -6.5, "CCSD(T) on a cluster": -8.5, "HSE06-D3(BJ)": -7.5, "rev-vdW-DF2": -6.8, "RPBE": -8.6, "ωB97M-V": -7.8}, "spread_in_decades": 2.0}]}, {"of": "From the adsorbed complex over the saddle. The molecule can desorb instead, so this doesn't rank gases by how readily they react.", "rates": [{"celsius": 25, "log10_per_second": {"r²SCAN+rVV10": -25.1, "CCSD(T) on a cluster": -29.2, "HSE06-D3(BJ)": -27.3, "rev-vdW-DF2": -25.0, "RPBE": -25.9, "ωB97M-V": -27.3}, "spread_in_decades": 4.2}, {"celsius": 250, "log10_per_second": {"r²SCAN+rVV10": -8.9, "CCSD(T) on a cluster": -11.2, "HSE06-D3(BJ)": -10.1, "rev-vdW-DF2": -8.8, "RPBE": -9.4, "ωB97M-V": -10.1}, "spread_in_decades": 2.4}, {"celsius": 600, "log10_per_second": {"r²SCAN+rVV10": -0.3, "CCSD(T) on a cluster": -1.7, "HSE06-D3(BJ)": -1.0, "rev-vdW-DF2": -0.2, "RPBE": -0.5, "ωB97M-V": -1.0}, "spread_in_decades": 1.5}]}, {"of": "Backwards from the path's end over the saddle.", "rates": [{"celsius": 25, "log10_per_second": {"r²SCAN+rVV10": -22.8, "CCSD(T) on a cluster": -27.7, "HSE06-D3(BJ)": -21.9, "rev-vdW-DF2": -19.0, "RPBE": -14.5, "ωB97M-V": -24.8}, "spread_in_decades": 8.7}, {"celsius": 250, "log10_per_second": {"r²SCAN+rVV10": -7.6, "CCSD(T) on a cluster": -10.4, "HSE06-D3(BJ)": -7.0, "rev-vdW-DF2": -5.4, "RPBE": -2.8, "ωB97M-V": -8.7}, "spread_in_decades": 5.0}, {"celsius": 600, "log10_per_second": {"r²SCAN+rVV10": 0.6, "CCSD(T) on a cluster": -1.1, "HSE06-D3(BJ)": 0.9, "rev-vdW-DF2": 1.8, "RPBE": 3.4, "ωB97M-V": -0.1}, "spread_in_decades": 2.9}]}]}, "notes": ["A separate search over sites and conformers found no product of this equation alone that lies more than 0.05 eV below this path's."], "states": {"about": "All of these are r²SCAN+rVV10's, unless a key names another method. An atom's number is its place in the cell, and a bonded neighbour is any atom within about 1.3 times the sum of the covalent radii, which at a saddle can be a mere contact. Energies count from the surface before the step, with any arriving gas far away. An imaginary wavenumber is from DFT's curvature along a direction that the optimiser's model gave, so its size is a lower limit. Stiff vibrations are the harmonic ones above 1300 cm⁻¹, of the atoms around the reacting bonds alone. A slab's gap and edges are those of the whole thin slab at its k-points, surface states and underside included, so they aren't the material's own. Where a molecule has no bound empty level, its LUMO is a state of its box. The dipole is the whole cell's, and is positive where its positive end is on top.", "in_order": [{"state": "the surface before the step", "is": "a minimum", "lengths_Å": {"Si81–C85": 1.83}, "stiff_vibrations_per_cm": [1387, 3026, 3076], "bonded_neighbours_Å": {"Si81": "F113 1.60, O78 1.62, O57 1.62, C85 1.83", "C85": "H112 1.10, H111 1.10, Si81 1.83, Si61 1.85"}, "bader_charges_e": {"Si81": 3.27, "C85": -1.54}, "gap_eV": {"r²SCAN+rVV10": 6.71, "HSE06-D3(BJ)": 7.76}, "band_edges_from_the_vacuum_eV": {"r²SCAN+rVV10": {"highest_filled": -8.19, "lowest_empty": -1.47}, "HSE06-D3(BJ)": {"highest_filled": -9.07, "lowest_empty": -1.31}}, "dipole_e_Å": 0.0, "angles_deg": {"Si81–C85–Si61": 122}}, {"state": "the arriving gas", "is": "a molecule of HF", "lengths_Å": {"F114–H115": 0.92}, "stiff_vibrations_per_cm": [4095], "bonded_neighbours_Å": {"F114": "H115 0.92", "H115": "F114 0.92"}, "bader_charges_e": {"F114": -0.72, "H115": 0.72}, "homo_lumo_gap_eV": {"r²SCAN+rVV10": 9.73, "HSE06-D3(BJ)": 10.74}}, {"state": "the adsorbed complex", "is": "a minimum off the path, the lowest that was found with the gas whole, which may lie at another site", "energy_eV": -0.72, "lengths_Å": {"F114–H115": 0.97, "H115–O98": 1.53, "F114–H108": 1.79}, "stiff_vibrations_per_cm": [1385, 3027, 3031, 3081], "bonded_neighbours_Å": {"O98": "H102 0.97, Si74 1.66", "H108": "O105 0.97", "F114": "H115 0.97", "H115": "F114 0.97"}, "bader_charges_e": {"O98": -1.44, "H108": 0.65, "F114": -0.78, "H115": 0.74, "sum over the atoms from the gas": -0.04}, "gap_eV": {"r²SCAN+rVV10": 6.65, "HSE06-D3(BJ)": 7.73}, "dipole_e_Å": -0.08}, {"state": "the path's start", "is": "a minimum", "energy_eV": -0.41, "lengths_Å": {"Si81–F114": 3.61, "C85–H115": 3.74, "F114–H115": 0.94, "Si81–C85": 1.83}}, {"state": "the saddle", "is": "a saddle", "energy_eV": 1.61, "lengths_Å": {"Si81–F114": 1.87, "C85–H115": 1.28, "F114–H115": 1.25, "Si81–C85": 2.06}, "angles_deg": {"H115–F114–Si81": 68, "C85–Si81–F114": 78, "F114–H115–C85": 154, "Si81–C85–H115": 60}, "imaginary_wavenumber_per_cm": 732, "stiff_vibrations_per_cm": [1329, 1614, 2914, 3051], "bonded_neighbours_Å": {"Si81": "F113 1.60, F114 1.87, O78 1.61, O57 1.66, H115 1.81, C85 2.06", "C85": "H112 1.10, H111 1.11, H115 1.28, Si61 1.87, Si81 2.06", "F114": "H115 1.25, Si81 1.87", "H115": "F114 1.25, C85 1.28, Si81 1.81"}, "bader_charges_e": {"Si81": 3.31, "C85": -1.42, "F114": -0.8, "H115": 0.47, "sum over the atoms from the gas": -0.32}, "gap_eV": {"r²SCAN+rVV10": 6.55, "HSE06-D3(BJ)": 7.61}, "dipole_e_Å": 0.06}, {"state": "the path's end", "is": "a minimum", "energy_eV": -0.63, "lengths_Å": {"Si81–F114": 1.57, "C85–H115": 1.09, "F114–H115": 2.49, "Si81–C85": 3.42}, "stiff_vibrations_per_cm": [1457, 1477, 3044, 3127, 3190], "bonded_neighbours_Å": {"Si81": "F114 1.57, F113 1.58, O57 1.60, O78 1.61", "C85": "H112 1.08, H115 1.09, H111 1.09, Si61 1.82", "F114": "Si81 1.57", "H115": "C85 1.09"}, "bader_charges_e": {"Si81": 3.37, "C85": -0.81, "F114": -0.86, "H115": 0.03, "sum over the atoms from the gas": -0.83}, "gap_eV": {"r²SCAN+rVV10": 6.43, "HSE06-D3(BJ)": 7.38}, "dipole_e_Å": 0.08}]}, "structures": {"about": "Positions in Å of the reacting groups and the atoms that hold them, with the vacuum along +z. The minima and saddles are r²SCAN+rVV10's. The slab is periodic in its plane, so two bonded atoms may be printed a cell apart.", "the path's start": "O57 5.24 11.14 11.64; Si61 7.43 14.09 11.87; O78 3.70 13.15 12.38; Si81 4.97 12.25 12.80; C85 6.41 13.30 13.20; H111 6.03 14.09 13.86; H112 7.11 12.71 13.80; F113 4.51 11.45 14.10; F114 3.84 15.00 14.84; H115 3.62 15.60 14.16", "the saddle": "O57 5.40 11.31 11.69; Si61 7.49 14.02 11.82; O78 3.71 13.09 12.38; Si81 4.88 12.17 13.01; C85 6.73 13.04 13.23; H111 7.18 13.59 14.08; H112 7.23 12.08 13.31; F113 4.42 10.91 13.89; F114 4.67 13.14 14.59; H115 5.79 13.32 14.06", "the path's end": "O57 5.18 10.96 11.72; Si61 7.60 14.36 11.76; O78 3.58 12.81 12.53; Si81 4.44 11.54 13.01; C85 6.77 14.02 13.35; H111 7.20 14.73 14.06; H112 7.01 13.03 13.71; F113 3.51 10.46 13.68; F114 5.37 11.87 14.22; H115 5.69 14.18 13.36"}, "run_times": ["relaxations with the learned potential PET-MAD and D3(BJ) (113 atoms): 44 s on 8 vCPUs (AMD EPYC).", "r²SCAN+rVV10 relaxation, with the learned potential PET-MAD choosing the steps, 10 runs (113 to 115 atoms): 39 to 138 s each on 16 vCPUs (AMD EPYC, Intel Xeon).", "r²SCAN+rVV10 single point, with a search for lower electronic states, 13 runs (113 to 115 atoms): 41 to 234 s each on 16 vCPUs (AMD EPYC, Intel Xeon).", "search for the step's paths with the learned potential PET-MAD and D3(BJ) (115 atoms): 1,846 s on 16 vCPUs (AMD EPYC).", "starts for a second search with the learned potential PET-MAD and D3(BJ) (115 atoms): 253 s on 8 vCPUs (Intel Xeon).", "searches for saddles and their ends with a learned potential, and not DFT (115 atoms): 35 s on one shared H100.", "single points on a second search's paths with the learned potential PET-MAD and D3(BJ) (115 atoms): 100 s on 4 vCPUs (Intel Xeon).", "r²SCAN+rVV10 relaxation of a molecule in the DFT code, with the learned potential PET-MAD choosing the steps (2 atoms): 11 s on 8 vCPUs (AMD EPYC).", "r²SCAN+rVV10 single point of a molecule in the DFT code, with a search for lower electronic states (2 atoms): 17 s on 8 vCPUs (AMD EPYC).", "r²SCAN+rVV10 search for saddles and their ends in the DFT code, with the learned potential PET-MAD choosing the steps (115 atoms): 894 s on 16 vCPUs (Intel Xeon).", "search for the lowest product with the learned potential PET-MAD and D3(BJ) (115 atoms): 364 s on 16 vCPUs (AMD EPYC).", "first guesses at the step's saddles with the learned potential PET-MAD and D3(BJ) (115 atoms): 390 s on 16 vCPUs (AMD EPYC).", "relaxations with a learned potential, and not DFT (115 atoms): 54 s on one shared H100.", "checks of the proposed structures with the learned potential PET-MAD and D3(BJ) (115 atoms): 28 s on 8 vCPUs (AMD EPYC).", "rev-vdW-DF2 single point of a molecule in the DFT code, with a search for lower electronic states (2 atoms): 9 s on 8 vCPUs (AMD EPYC).", "RPBE single point of a molecule in the DFT code, with a search for lower electronic states (2 atoms): 6 s on 8 vCPUs (AMD EPYC).", "HSE06-D3(BJ) single point of a molecule in the DFT code, with a search for lower electronic states (2 atoms): 12 s on 8 vCPUs (AMD EPYC).", "ωB97M-V single point of a molecule in the DFT code, with a search for lower electronic states (2 atoms): 30 s on 8 vCPUs (AMD EPYC).", "rev-vdW-DF2 single point, with a search for lower electronic states (113 atoms): 40 s on 16 vCPUs (AMD EPYC).", "RPBE single point, with a search for lower electronic states (113 atoms): 35 s on 16 vCPUs (Intel Xeon 6975P-C).", "HSE06-D3(BJ) single point, with a search for lower electronic states (113 atoms): 176 s on 16 vCPUs (AMD EPYC).", "ωB97M-V single point, with a search for lower electronic states (113 atoms): 559 s on 16 vCPUs (AMD EPYC).", "rev-vdW-DF2 single points on 3 structures in the DFT code, with a search for lower electronic states (115 atoms): 346 s on 16 vCPUs (Intel Xeon Platinum 8175M).", "RPBE single points on 3 structures in the DFT code, with a search for lower electronic states (115 atoms): 75 s on 16 vCPUs (AMD EPYC).", "HSE06-D3(BJ) single points on 3 structures in the DFT code, with a search for lower electronic states (115 atoms): 473 s on 16 vCPUs (AMD EPYC).", "ωB97M-V single points on 3 structures in the DFT code, with a search for lower electronic states (115 atoms): 4,257 s on 16 vCPUs (Intel Xeon).", "r²SCAN+rVV10 force constants by finite differences in the DFT code, 4 runs (113 to 115 atoms): 835 to 1,184 s each on 16 vCPUs (AMD EPYC, Intel Xeon).", "r²SCAN+rVV10 force constants by finite differences in the DFT code (2 atoms): 25 s on 8 vCPUs (AMD EPYC).", "single points of a molecule or a capped cluster in HSE06-D3(BJ), ωB97M-V, r²SCAN+rVV10, in a triple-zeta basis, in the DFT code, 5 runs (2 to 15 atoms): 3 to 40 s each on 8 vCPUs (AMD EPYC, Intel Xeon).", "CCSD(T) of a molecule or a capped cluster in a triple-zeta basis, with MP2 in a quadruple-zeta one, in the DFT code, 4 runs (13 to 15 atoms): 30 to 85 s each on 16 vCPUs (AMD EPYC, Intel Xeon).", "CCSD(T) of a molecule or a capped cluster in a triple-zeta basis, with MP2 in a quadruple-zeta one, in the DFT code (2 atoms): 4 s on 8 vCPUs (AMD EPYC)."]}